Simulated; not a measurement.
{"formula": "Rb3U3Ge2O13", "space_group": "P-62c", "property": "a calculation that gave no result", "of": {"calculation": "the dielectric response"}, "method": {"name": "the dielectric response, for the crystal as relaxed in r²SCAN+U (U = 1 eV on uranium)", "program": "dft"}, "notes": ["Perturbation theory here doesn't take r²SCAN+U with spin. So this calculation moves atoms for the vibrations and the Born charges, and takes the electronic permittivity from HSE06, or failing that from PBEsol. It also repeats the whole in PBEsol, for comparison.", "The remaining notes are on the crystal's structure and ground state.", "The ground state's moments on uranium are the spins alone, without the orbital moments that spin–orbit coupling brings. The real moments on uranium, and their order, may be quite different, or they may vanish.", "In our tests on UO₂, CeO₂ and CeF₃, the gap in r²SCAN+U was about 1 to 3 eV too narrow (against the measured gaps in Chen and Kaltsoyannis, J. Phys. Chem. C 126, 11426, 2022; Lukens et al., Chemical Science, 2023; and Itoh et al., Journal of Luminescence, 2009).", "With spin–orbit coupling a gap in r²SCAN+U is usually too narrow, so it needn't be nearer the real one than the gap without.", "r²SCAN+U can choose the wrong magnetic order, or give one to a crystal that really has none."], "caution": "The crystal's structure or ground state is in some doubt; see the notes after the results.", "structure": {"cell": {"a": 9.844, "c": 8.46}, "sites": [["Rb", "6h", 0.4159, 0.028, 0.25], ["U", "6g", 0.7615, 0, 0], ["Ge", "4f", "1/3", "2/3", 0.043], ["O", "2c", "1/3", "2/3", 0.25], ["O", "6g", 0.1852, 0, 0], ["O", "6h", 0.0127, 0.7596, 0.25], ["O", "12i", 0.1776, 0.6875, 0.5222]], "relaxed_in": "r²SCAN+U (U = 1 eV on uranium)", "starting_structure": "a measured one from the Crystallography Open Database"}, "ground_state": {"method": "r²SCAN+U", "program": "dft", "energy_above_hull_meV_per_atom": 0, "magnetic_order": "antiferromagnetic"}, "notes_on_the_results": {"notes": ["It was stopped before it finished.", "The remaining notes are on the crystal's structure and ground state.", "The ground state's band edges weren't searched for again with spin–orbit coupling, so its gap with that may be too wide."]}, "run_times": {"this_calculation": ["r²SCAN+U finite-difference Γ-point phonons with their ground state, unfinished (42 atoms, 36 k-points, spin-polarised): 5.0 h on 16 vCPUs (Intel Xeon)."]}}